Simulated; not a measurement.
{"formula": "Ba2Ag2SbP", "space_group": "P-6m2", "property": "relaxed structure and formation energy", "method": {"name": "r²SCAN+rVV10", "program": "dft", "known_error": "On compounds with a large volume per atom in our tests, it missed measured formation enthalpies by 0.06 eV per atom and volumes by 1.7% on average. Its competing phases and elements may have used any of our builds. Put on one zero, their energies agreed within 0.13 meV per atom in nine of ten, but about one magnetic run in fifty ended in another state."}, "notes": ["A learned potential took the relaxation's first steps, and DFT finished it. No distortion of lower symmetry was looked for, except any that an order of spins or orbitals brings, so the crystal may be unstable against one.", "The values with spin–orbit coupling rest on a further run, with no atom moved. All the others leave it out.", "The hull is built from a list of measured and predicted phases of these elements, in the same method. Most of those were relaxed by a learned potential and then loosely by DFT, which in a few left the potential's cell as it was.", "In our tests the cohesive energies of 22 transition metals missed by 0.4 eV per atom on average, and a compound carries its elements' errors in proportion.", "A label such as Ag1 counts that element's sites, in the structure's order.", "The formation energy is relative to bcc Ba, fcc Ag, rhombohedral Sb and black P (measured enthalpies usually start from red P or else from white P, which lies higher).", "Our list of phases has no other structure of this formula, so none was compared.", "Its two gaps alone don't show whether spin–orbit coupling has inverted the bands.", "With spin–orbit coupling a gap in r²SCAN+rVV10 is usually too narrow, unless the bands are inverted, so it needn't be nearer the real one than the gap without."], "caution": "Some of these results are doubtful; see the notes after them.", "values": {"formation_energy_eV_per_atom": -0.875, "energy_above_hull_meV_per_atom": 33, "cohesive_energy_eV_per_atom": 3.73, "band_gap_eV": 0.22, "gap_is_direct": true, "least_direct_gap_eV": 0.22, "density_g_per_cm3": 6.24, "volume_Å3_per_atom": 28.51, "magnetic_order": "none", "formation_energy_with_spin_orbit_eV_per_atom": -0.876, "band_gap_with_spin_orbit_eV": 0.11, "least_direct_gap_with_spin_orbit_eV": 0.11, "dimensions_of_bonding": 3, "is_polar": false, "nearest_neighbours_Å": {"Ag–P": 2.7, "Ag–Sb": 2.7, "Ba–Ag": 3.45}, "neighbours": {"Ba": "6 Ag (3 at 3.45 and 3 at 3.59 Å), 3 P at 3.45 Å and 3 Sb at 3.59 Å", "Ag1": "3 P at 2.70 Å and 6 Ba at 3.45 Å [AgP₃ trigonal plane]", "Ag2": "3 Sb at 2.70 Å and 6 Ba at 3.59 Å", "Sb": "3 Ag at 2.70 Å and 6 Ba at 3.59 Å", "P": "3 Ag at 2.70 Å and 6 Ba at 3.45 Å"}, "lowest_mixture_of_other_formulas": [{"formula": "BaAgP", "space_group": "P6_3/mmc", "share_of_atoms": 0.5, "formation_energy_eV_per_atom": -0.892, "structure_is_from": "the Materials Project"}, {"formula": "BaAgSb", "space_group": "P6_3/mmc", "share_of_atoms": 0.5, "formation_energy_eV_per_atom": -0.925, "structure_is_from": "the Materials Project"}], "energy_above_that_mixture_meV_per_atom": 33}, "structure": {"cell": {"a": 4.683, "c": 9.009}, "sites": [["Ba", "2g", 0, 0, 0.2375], ["Ag", "1c", "1/3", "2/3", 0], ["Ag", "1f", "2/3", "1/3", 0.5], ["Sb", "1d", "1/3", "2/3", 0.5], ["P", "1e", "2/3", "1/3", 0]], "relaxed_in": "r²SCAN+rVV10", "before_relaxation": {"source": "a calculated one from the Open Quantum Materials Database", "space_group": "P-6m2", "cell": {"a": 4.737, "c": 9.167}, "sites": [["Ba", "2g", 0, 0, 0.2374], ["Ag", "1c", "1/3", "2/3", 0], ["Ag", "1f", "2/3", "1/3", 0.5], ["Sb", "1d", "1/3", "2/3", 0.5], ["P", "1e", "2/3", "1/3", 0]]}}, "notes_on_the_results": {"notes": ["With a gap as narrow as this crystal's, r²SCAN+rVV10 can put the wrong valley lowest, as it does in Ge.", "Through its 3 P, Ba shares a face with 1 Ba, edges with 3 Ag, and corners with 12 Ba (Ba–P–Ba 86 to 134°) and 3 Ag. Through its 3 P, Ag1 shares edges with 6 Ba, and corners with 6 Ba and 6 Ag (Ag–P–Ag 120°). That count leaves out Sb.", "No moments survive from a start with parallel spins.", "The band gap is direct, at Γ.", "In r²SCAN+rVV10, a gap as narrow as this crystal's is often half the real one, or less."]}, "run_times": {"relaxation_and_ground_state": ["The learned potential PET-MAD, first guess at the structure, which DFT may not use (6 atoms): 12 s on 4 vCPUs (AMD EPYC).", "r²SCAN+rVV10 single point, 5 runs (6 atoms): from 7 s (81 k-points, light settings) to 14 s (256 k-points) on 4 vCPUs (AMD EPYC), summing to 50 s.", "r²SCAN+rVV10 relaxation (6 atoms, 144 k-points, 4 steps): 17 s on 4 vCPUs (AMD EPYC).", "r²SCAN+rVV10 single point with band energies, 2 runs (6 atoms, 196 k-points): 11 s (bands at 8 k-points) and 22 s (bands at 76 k-points) on 4 vCPUs (AMD EPYC).", "r²SCAN+rVV10+SOC single point with band energies (6 atoms, 81 k-points, bands at 9 k-points): 21 s on 4 vCPUs (AMD EPYC).", "r²SCAN+rVV10+SOC single point with band energies (6 atoms, 81 k-points, with a search for the band edges over many further k-points): 11 s on 16 vCPUs (AMD EPYC).", "Together these used 12 vCPU-minutes."]}}